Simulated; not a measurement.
{"formula": "CrMnSi2", "space_group": "P2_1", "property": "band gap", "method": {"name": "HSE06, without phonons or spin–orbit coupling", "program": "dft", "known_error": "In our tests HSE06 closed several narrow gaps, of up to 0.3 eV, and an optical one of 0.75 eV. A zero can also be false where the real crystal has a lower symmetry."}, "notes": ["The remaining notes are on the crystal's structure and ground state.", "r²SCAN puts the magnetic metals Cr, Fe and Co too low in energy beside many of their compounds, so one that has been made can seem unstable, most of all where that element is among its competing phases.", "r²SCAN can give a metal moments that are too large, or that the real one lacks, and can choose the wrong order."], "values": {"band_gap_eV": 0.0}, "structure": {"cell": {"a": 4.563, "b": 4.567, "c": 4.565, "beta": 90.22}, "sites": [["Cr", "2a", 0.1392, 0, 0.1136], ["Mn", "2a", 0.3647, 0.726, 0.6123], ["Si", "2a", 0.1547, 0.2063, 0.5956], ["Si", "2a", 0.3436, 0.5167, 0.0941]], "relaxed_in": "r²SCAN", "starting_structure": "a calculated one from the Materials Project"}, "ground_state": {"method": "r²SCAN", "program": "dft", "energy_above_hull_meV_per_atom": 42, "band_gap_eV": 0.0, "magnetic_order": "ferromagnetic"}, "notes_on_the_results": {"notes": ["Neither spin has a gap at the Fermi level in HSE06."]}, "run_times": {"this_property": ["HSE06 single point with band energies (8 atoms, 180 k-points, bands at 16 k-points, spin-polarised): 98 s on 16 vCPUs (AMD EPYC).", "HSE06 single point (8 atoms, 180 k-points, spin-polarised): 42 s on 16 vCPUs (AMD EPYC).", "Together these used 37 vCPU-minutes."]}}